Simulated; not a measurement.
{"formula": "PtS", "space_group": "P4_2/m", "property": "point defect", "of": {"defect": "interstitial Pt"}, "method": {"name": "r²SCAN supercell at one k-point, searched from several starting structures in PBEsol, corrected for its size, and set against HSE06's band edges", "program": "VASP 6.6.1, with our DFT code for the band edges and the permittivity, and pydefect 0.10.1 for the correction", "known_error": "This sort of defect wasn't checked systematically, but donors' levels deeper than 0.1 eV were 0.4 eV from measured ones on average, and anion vacancies' 0.6 eV; formation energies were 0.5 eV off for Schottky and Frenkel pairs, nearly all in halides, and a like calculation of neutral oxygen vacancies was 0.8 eV off."}, "notes": ["Charges from +4 to 0 were calculated, in a supercell of 64 atoms whose images lie 11.3 Å apart. There, at one mean-value k-point, away from Γ, VASP relaxed 20 defect structures with PBEsol, and then, with r²SCAN, the best at each charge that the defect held. A relaxation stops, often at its first step in the second functional, once it is predicted to gain under 4 meV more in the first or 8 meV in the second, and that gain is counted. One that runs out of steps may have up to 50 meV left. The size correction (after Kumagai and Oba) uses a static permittivity of 15.3 to 15.9 by axis, from our DFT code's perturbation theory with r²SCAN. That functional gives this crystal a direct gap of only 0.54 eV, so the permittivity is a rough one, from a coarse k-mesh that avoids the points of high symmetry.", "The remaining notes are on the crystal's structure and ground state.", "A real form can lie above another if it is made at high pressure or temperature. DFT can also misrank two forms, as r²SCAN puts rutile above anatase, and hcp Co above bcc."], "caution": "Some of these results are doubtful; see the notes after them.", "structure": {"cell": {"a": 6.45, "c": 6.616}, "sites": [["Pt", "2c", 0, 0.5, 0], ["Pt", "2e", 0, 0, 0.25], ["Pt", "4j", 0.4709, 0.2556, 0], ["S", "8k", 0.1937, 0.3072, 0.2269]], "relaxed_in": "r²SCAN", "starting_structure": "a calculated one from the Materials Project"}, "values": {"host_band_gap_eV": 1.25, "stable_charges": [2, 1, 0], "further_charges_may_be_stable": true, "transition_levels": [{"charges": "+2/+1", "above_valence_band_eV": 0.47, "below_conduction_band_eV": 0.79}, {"charges": "+1/0", "above_valence_band_eV": 1.02, "below_conduction_band_eV": 0.23}], "formation_energy_with_fermi_level_at_valence_band_top_eV": {"+3": 2.14, "+2": 1.68, "+1": 2.15, "0": 3.17}, "formation_energy_with_fermi_level_in_mid_gap_eV": 2.77, "growth_for_these_energies": {"favours_the_defect": "most", "chemical_potentials_from_elements_at_0_K_eV": {"Pt": 0.0}, "in_equilibrium_with": ["elemental Pt"]}, "opposite_growth": {"chemical_potentials_from_elements_at_0_K_eV": {"Pt": -0.69}, "in_equilibrium_with": ["solid PtS₂ from the Materials Project"], "adds_to_formation_energy_eV": 0.69}, "unpaired_electrons": {"+2": 0, "+1": 1, "0": 0}, "capture_of_a_carrier": {"charge_before": 2, "captures": "electron", "zero_phonon_line_eV": 0.79, "relaxation_energy_eV": 0.11, "mean_phonon_energy_meV": 21, "huang_rhys_factor": 5.0, "classical_barrier_to_nonradiative_capture_eV": 1.08, "emission_peak_if_radiative_eV": 0.68, "emission_width_at_300_K_eV": 0.18}}, "ground_state": {"method": "r²SCAN", "program": "our DFT code", "energy_above_hull_meV_per_atom": 36, "magnetic_order": "none"}, "notes_on_the_results": {"notes": ["Aligned by the mean electrostatic potential, HSE06's valence-band top lies 0.56 eV below r²SCAN's, and its conduction-band bottom 0.30 eV above r²SCAN's, whose gap is 0.39 eV with the supercell's settings. These values leave out spin–orbit coupling, which narrows the ground state's gap by 0.07 eV. Unless it is said below, a deep level stays put while those edges move, so its depth changes by that edge's shift.", "At a charge of +2, it has 2 S at 2.21 to 2.30 Å and 3 Pt at 2.50 to 2.65 Å. At a charge of +1, with one unpaired electron and 66% of the atoms' spin on three Pt, it has 2 S at 2.20 to 2.24 Å and 3 Pt at 2.51 to 2.62 Å. At a charge of 0, it has 2 S at 2.20 Å and 3 Pt at 2.54 to 2.61 Å.", "At a charge of +2 the defect can capture an electron from the conduction-band bottom, which frees 0.79 eV. The atoms then move, by 3.3 amu^½ Å in mass-weighted distance, and give 0.11 eV to phonons, so the emission peaks at 0.68 eV. By the forces that set off that motion, the phonons' mean energy is 21 meV, and so the Huang–Rhys factor is 5.0. That makes the band 0.11 eV wide at half its height in the cold, and 0.18 eV at 300 K. The two states' parabolas cross 1.1 eV up, which is the classical barrier to capture without light. Any error in HSE06's gap passes into these energies. Stiff modes rule the phonons' mean energy, so the Huang–Rhys factor is a lower bound. In our tests in GaN, this method's emission peaks were 0.15 to 0.9 eV too low.", "Where Pt has a partly filled d or f shell, its levels are less sure, since r²SCAN misplaces such a shell. No run was made at a negative charge, since the search stops where PBEsol shows no level of the defect's own for more electrons, so such a state isn't ruled out. Not every starting structure settled in the search for a distortion that traps an electron at a charge of +2, so a lower state at a charge of +1 may have been missed.", "These numbers aren't settled, and are only for information. With the Fermi level at the valence-band top, the formation energy came out at 3.76 eV at a charge of +4.", "At a charge of +3, where it isn't stable, the last carriers may be the band's own, which only so small a cell holds near the defect. The size correction reaches 1.6 eV, so the energy at a charge of +3 is less sure. The level (+2/+1) lies inside r²SCAN's own valence band, and would leave the gap if it moved with that edge to HSE06's. Each charge's spin was chosen in PBEsol, at a k-point that splits degenerate levels, so a higher one may be the true one. Only its likeliest places were calculated, so a lower one may have been missed. Only the nearest neighbours are listed, so longer bonds may be left out.", "The remaining notes are on the crystal's structure and ground state.", "The crystal lies 36 meV per atom above another structure of this formula, a measured one (COD 1011334) in space group P4_2/mmc.", "In r²SCAN, a gap as narrow as this crystal's is often half the real one, or less."]}, "run_times": {"this_property": ["Our DFT code, r²SCAN single point (16 atoms, 36 k-points): 6 s on 4 vCPUs (AMD EPYC).", "Our DFT code, HSE06 single point with band energies (16 atoms, 54 k-points, bands at 5 k-points): 1.7 min on 16 vCPUs (AMD EPYC).", "Our DFT code, r²SCAN single point with band energies (16 atoms, 5×5×5 k-mesh, bands at 4 k-points): 14 s on 4 vCPUs (AMD EPYC).", "Our DFT code, r²SCAN DFPT permittivity and Born charges with their ground state (16 atoms, 32 k-points): 2.5 min on 16 vCPUs (AMD EPYC).", "Our DFT code, r²SCAN DFPT Γ-point phonons with their ground state (16 atoms, 32 k-points): 10 min on 16 vCPUs (AMD EPYC).", "pydefect, finite-size charge corrections, 22 runs: 1 to 3 s each on 4 vCPUs, summing to 42 s.", "Its runs, timed or not, include those on the perfect crystal, and any on an element, but not those behind its hull of competing phases."]}}